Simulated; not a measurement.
{"formula": "ScZr2Ni4Ge4", "space_group": "Immm", "property": "optical response and colour of a metal", "method": {"name": "r²SCAN", "program": "dft", "known_error": "In our tests on 21 metals, its reflectance near 633 nm missed the measured one by 4 percentage points in the median, but by 19 to 28 in copper, TiN and AuAl₂, and in an earlier test by 38 in VN."}, "notes": ["The spectrum is that of independent particles, without local fields or spin–orbit coupling. The free electrons' damping isn't calculated, but taken as 0.1 eV. The transitions between bands are smeared by 0.1 eV, and their lifetimes, which would smooth peaks and dips, are left out.", "A reflectance is a flat surface's at normal incidence, and the colour is that of its mirror reflection in daylight. They and ε are means over polarisations. The film is free-standing and has that mean ε, and the sunlight is AM1.5G. The sphere is far smaller than the wavelength, and a value for a range is a mean over photon energy.", "The lowest plasmon is taken as the first energy at which ε₁ rises through zero with an ε₂ under 2, or under 5 if that zero is sharp. The strongest peak of energy loss can lie far higher. Over 8 eV ε₁ often grazes zero, so the plasmon can be many eV wide, and another zero could have counted. Its energy hasn't been tested against measurement."], "structure": {"cell": {"a": 3.918, "b": 6.509, "c": 12.937}, "sites": [["Sc", "2a", 0, 0, 0], ["Zr", "4j", 0.5, 0, 0.372], ["Ni", "8l", 0, 0.3001, 0.3219], ["Ge", "4h", 0, 0.1993, 0.5], ["Ge", "4i", 0, 0, 0.2131]], "relaxed_in": "r²SCAN", "starting_structure": "a calculated one from the Open Quantum Materials Database"}, "values": {"unscreened_plasma_energy_of_free_electrons_eV": 2.3, "least_unscreened_plasma_energy_over_polarisations_eV": 1.55, "polarisation_of_plasmon_and_onset": "along b", "lowest_plasmon_eV": 17.26, "interband_onset_eV": null, "reflectance_percent": {"450 nm": 49, "550 nm": 48, "633 nm": 49, "650 nm": 50}, "permittivity_at_633_nm": {"ε1": 6.0, "ε2": 20}, "interband_ε2": {"0.5 eV": 33, "0.75 eV": 27, "1 eV": 23, "1.25 eV": 23, "1.5 eV": 25, "2 eV": 19, "3 eV": 15, "5 eV": 11}, "colour_CIELAB": {"L*": 76, "a*": 0, "b*": -1, "C*": 1}, "sunlight_absorbed_by_an_opaque_piece_percent": 49, "daylight_through_a_10_nm_film_percent": 23, "width_of_hyperbolic_range_eV": 0.0, "absorption_of_a_small_sphere_in_water_um2_per_um3": {"400 to 700 nm": 13, "700 to 1350 nm": 4.1}, "mean_interband_ε2_from_800_to_2500_nm": 25}, "ground_state": {"method": "r²SCAN", "program": "dft", "energy_above_hull_meV_per_atom": 0, "magnetic_order": "none"}, "notes_on_the_results": {"notes": ["The free electrons' plasma energy is 2.30 eV (2.5 along a, 2.7 along b and 1.6 along c). The plasmon is given for light polarised along b, where the crystal conducts best. That polarisation's ε₁ first rises through zero at 0.47 eV, but with an ε₂ of 32 that is too damped to count as a plasmon. The lowest zero that is sharp, or has little loss, is the plasmon at 17.26 eV.", "For light polarised along b, the ε₂ of the transitions between bands is already over 1 at 0.3 eV, the lowest energy that is looked at, so no onset is given. A clear window, in which it stays under 1 just above the plasmon, is looked for only where the plasmon lies under 5 eV.", "The absorption of a small sphere of it in water has no strong, clear peak between 0.5 and 5 eV, but rises to 43 μm² per μm³ by 5 eV. The sphere's plasmon needs ε₁ near −3.5 and a small ε₂.", "From 4.76 eV to 5.51 eV, ε₁ is negative for one polarisation and positive for another, and that is the widest of several such stretches. But to count as hyperbolic it has to be larger in size than ε₂ in both, and no such range is 0.05 eV wide. Within that stretch it comes nearest at 5.36 eV, where ε is −0.63 + 9.9i along a, 0.67 + 11i along b and −0.13 + 9.5i along c."]}, "run_times": {"this_property": ["r²SCAN single point with independent-particle optics (11 atoms, 432 k-points, 168 bands, k·p interpolation between the k-points): 2.9 min on 4 vCPUs (AMD EPYC)."]}}